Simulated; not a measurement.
{"formula": "K2WCl6", "space_group": "C2/m", "property": "pair of antisites", "of": {"defect": "K and W on each other's sites", "charge": 0}, "method": {"name": "r²SCAN+U+rVV10 (U = 3 eV on W) supercell, relaxed in a fixed cell", "program": "dft", "known_error": "It wasn't checked against measurement; in our tests larger cells changed it by up to 0.52 eV, and may change it by more where the two atoms aren't neighbours or leave their sites."}, "notes": ["Only the neutral defect was calculated, though in a crystal with a gap a charged one may cost less.", "The values leave out spin–orbit coupling.", "The remaining notes are on the crystal's structure and ground state.", "The magnetic orders were compared without spin–orbit coupling, which is strong on W, and can change which is lowest.", "r²SCAN+U+rVV10 can choose the wrong magnetic order, or give one to a crystal that really has none.", "With a U, an order of the d orbitals can distort a crystal far more than it really does."], "caution": "The crystal's structure or ground state is in some doubt; see the notes after the results.", "structure": {"cell": {"a": 11.805, "b": 6.932, "c": 7.177, "beta": 126.92}, "sites": [["K", "4i", 0.2476, 0, 0.7411], ["W", "2a", 0, 0, 0], ["Cl", "4i", 0.2487, 0, 0.299], ["Cl", "8j", 0.029, 0.2426, 0.7924]], "relaxed_in": "r²SCAN+U+rVV10 (U = 3 eV on W)", "starting_structure": "a calculated one from the Materials Project"}, "values": {"energy_to_exchange_two_nearby_atoms_eV": null}, "ground_state": {"method": "r²SCAN+U+rVV10", "program": "dft", "energy_above_hull_meV_per_atom": 0, "magnetic_order": "antiferromagnetic"}, "notes_on_the_results": {"notes": ["Its energy isn't settled. Of the 42 atoms over 5.1 Å away, it moves 8 by more than the 0.5 Å that is allowed. The largest such move is Cl's 1.00 Å, so the supercell may be too small for it, or the crystal unstable. It changes the moments of atoms over 5.1 Å away by up to 0.6 μB, so the supercell has left the crystal's magnetic state. It changes how the orbitals are filled over 5.1 Å away, so the supercell has left the crystal's state. In a supercell of 72 atoms that repeats every 13.7 Å, the calculation gave 4.51 eV for the exchange of K–W (4.30 Å). The swap is set against the supercell relaxed without it, which lies 0.04 eV under the undistorted crystal. A lone swap's energy in this crystal may be very different, so nothing here counts as a value. A learned potential (PET-OMat) gave DFT its first guess.", "The remaining notes are on the crystal's structure and ground state.", "The crystal's relaxation began in space group Fm-3m with 9 atoms in the primitive cell, and didn't keep that symmetry.", "The gap in r²SCAN+U+rVV10 may be too narrow, but a U on Mo or W can also open a gap in a crystal that is really a metal."]}, "run_times": {"this_property": ["The learned potential PET-OMat, relaxations of a supercell with an antisite pair (72 atoms, 3 defect positions): 78 s on 16 vCPUs (AMD EPYC).", "r²SCAN+U+rVV10 relaxation in a fixed cell, 4 runs (72 atoms, 4 k-points, spin-polarised): from 2.8 min (8 steps) to 16 min (35 steps) on 16 vCPUs (AMD EPYC), summing to 32 min.", "r²SCAN+U+rVV10 single point, 7 runs (spin-polarised): from 11 s (18 atoms, 16 k-points) to 3.8 min (72 atoms, 4 k-points) on 16 vCPUs (AMD EPYC), summing to 12 min.", "Together these used 12 vCPU-hours.", "Its runs, timed or not, include those on the perfect crystal."]}}